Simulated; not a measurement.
{"formula": "Cs2PtC2", "space_group": "P-3m1", "property": "Seebeck coefficient against doping and temperature", "of": {"carriers": "holes"}, "method": {"name": "Boltzmann equation at a constant relaxation time, on HSE06's bands with spin–orbit coupling, as our own script fitted them to its levels and r²SCAN's", "program": "The DFT code and BoltzTraP2 26.3.1", "known_error": "In our tests on 16 doped crystals with gaps under 1 eV in r²SCAN, it missed 66 measured coefficients by 20 μV/K in the median, and nine in ten by under 70."}, "notes": ["BoltzTraP2 interpolated the bands from 385 k-points that symmetry leaves distinct, and misses further points near the edges by about 1 meV.", "Each mass is that of one parabolic band with as many holes and the same conductivity or Seebeck coefficient.", "While one sign of carrier conducts, the coefficient depends on how the relaxation time changes with energy, and not on its length. The second set of values has scattering in proportion to the density of states, which in doped crystals missed measurements by more, nearly always falling short, and sometimes had the wrong sign.", "The highest power factor is sought among the dopings of 10¹⁷ to 10²¹ per cm³ that give the coefficient the carriers' own sign, and leave the Fermi level within 0.5 eV of the gap.", "Doping only moves the Fermi level in the static crystal's bands, which is crude at 10²¹ per cm³. Phonon drag and polarons are left out, and whether the crystal can be so doped or so heated isn't calculated.", "The remaining notes are on the crystal's structure and ground state.", "In an intermetallic compound, boride, carbide or silicide of a transition metal, the gap in r²SCAN can be too wide as well as too narrow.", "With spin–orbit coupling a gap in r²SCAN is usually too narrow, so it needn't be nearer the real one than the gap without."], "caution": "Some of these results are doubtful; see the notes after them.", "structure": {"cell": {"a": 5.69, "c": 5.216}, "sites": [["Cs", "2d", "1/3", "2/3", 0.2757], ["Pt", "1a", 0, 0, 0], ["C", "2c", 0, 0, 0.3786]], "relaxed_in": "r²SCAN", "starting_structure": "a measured one from the Crystallography Open Database"}, "values": {"net_doping_per_cm3": [1e+18, 1e+19, 1e+20, 1e+21], "seebeck_coefficient_microvolt_per_K": {"300 K": [676, 477, 278, 71], "600 K": [713, 515, 315, 106], "900 K": [734, 536, 336, 130]}, "seebeck_coefficient_with_scattering_by_density_of_states_microvolt_per_K": {"300 K": [688, 491, 298, 104], "600 K": [744, 546, 347, 135], "900 K": [756, 560, 360, 146]}, "seebeck_coefficient_by_axis_microvolt_per_K": {"a": {"300 K": [593, 395, 194, -29], "600 K": [628, 429, 228, 4], "900 K": [630, 450, 250, 33]}, "c": {"300 K": [676, 478, 279, 72], "600 K": [714, 515, 316, 106], "900 K": [734, 536, 337, 130]}}, "conductivity_over_relaxation_time_1e18_per_ohm_m_s": {"300 K": [0.057, 0.57, 5.7, 54], "600 K": [0.055, 0.55, 5.4, 52], "900 K": [0.053, 0.53, 5.2, 50]}, "conductivity_over_relaxation_time_by_axis_1e18_per_ohm_m_s": {"a": {"300 K": [0.0011, 0.011, 0.097, 0.28], "600 K": [0.00053, 0.0053, 0.049, 0.21], "900 K": [0.00035, 0.0034, 0.032, 0.17]}, "c": {"300 K": [0.17, 1.7, 17, 160], "600 K": [0.16, 1.6, 16, 160], "900 K": [0.16, 1.6, 16, 150]}}, "undoped_seebeck_coefficient_microvolt_per_K": {"900 K": 23}, "undoped_seebeck_coefficient_with_scattering_by_density_of_states_microvolt_per_K": {"900 K": -539}, "undoped_seebeck_coefficient_by_axis_microvolt_per_K": {"a": {"900 K": -932}, "c": {"900 K": 132}}, "undoped_conductivity_over_relaxation_time_1e18_per_ohm_m_s": {"900 K": 0.0016}, "undoped_conductivity_over_relaxation_time_by_axis_1e18_per_ohm_m_s": {"a": {"900 K": 0.00024}, "c": {"900 K": 0.0042}}, "undoped_carriers_of_each_sign_per_cm3": {"900 K": 1.5e+16}, "fermi_level_below_the_valence_band_top_eV": {"300 K": [-0.15, -0.09, -0.02, 0.08], "600 K": [-0.33, -0.21, -0.09, 0.08], "900 K": [-0.52, -0.35, -0.16, 0.07]}, "conductivity_mass_in_electron_masses": {"300 K": [0.49, 0.49, 0.49, 0.52], "600 K": [0.52, 0.52, 0.52, 0.54], "900 K": [0.54, 0.54, 0.54, 0.56]}, "seebeck_mass_in_electron_masses": {"300 K": [4.1, 4.1, 4.0, 2.5], "600 K": [2.7, 2.7, 2.7, 1.9], "900 K": [2.1, 2.1, 2.1, 1.7]}, "highest_power_factor_over_relaxation_time_1e10_W_per_m_K2_s": {"300 K": 56, "600 K": 79, "900 K": 97}, "doping_at_that_power_factor_per_cm3": {"300 K": 3e+20, "600 K": 4e+20, "900 K": 5e+20}, "seebeck_coefficient_at_that_power_factor_microvolt_per_K": {"300 K": 181, "600 K": 185, "900 K": 186}, "gap_of_these_bands_eV": 1.53}, "ground_state": {"method": "r²SCAN", "program": "dft", "energy_above_hull_meV_per_atom": 0, "magnetic_order": "none"}, "notes_on_the_results": {"notes": ["The bands are r²SCAN's, corrected by a fit to HSE06's own levels at 58 k-points. Near the edges the fit misses a point that is left out of it by about 1 meV, on average.", "The bands have a gap of 1.53 eV, against a gap of 0.98 eV in r²SCAN with spin–orbit coupling.", "Within 0.3 eV of their top, the valence bands have maxima at L (3 valleys). Valleys with a barrier of under 15 meV between them count as one.", "The undoped values hang on the gap, and the coefficient above all on the assumption that electrons and holes have the same relaxation time. At 900 K the two sets disagree even in its sign, so the bands alone don't settle it. At 900 K they hold only for a perfect crystal, since a real one's defects can outnumber so few carriers. At 900 K the coefficient can be tens of μV/K off, since the sums count no state over 18 kT from the Fermi level. At 300 and 600 K the gap is too wide for the sums to give them.", "The values without an axis are for grains of all orientations side by side. It can conduct under 5% as well in the plane of a and b as it does at best, so the coefficient there is of little use."]}, "run_times": {"this_property": ["r²SCAN+SOC single point with band energies, 3 runs (5 atoms, 80 k-points): from 8 s (bands at 42 k-points) to 14 s (bands at 255 k-points) on 16 vCPUs (AMD EPYC), summing to 35 s.", "r²SCAN+SOC single point with band energies (5 atoms, 80 k-points, bands at 13 k-points): 10 s on 4 vCPUs (AMD EPYC).", "Gaussian-process model of a hybrid's correction to the bands, 3 runs: 1 s each on 4 vCPUs, summing to 3 s.", "HSE06+SOC single point with band energies, 2 runs (5 atoms, 4×4×4 k-mesh, light settings): 70 s (bands at 20 k-points) and 75 s (bands at 25 k-points) on 16 vCPUs (AMD EPYC).", "BoltzTraP2, band interpolation and Boltzmann transport (5 atoms, 4 bands, 385 irreducible k-points): 4 s on 4 vCPUs (Intel Xeon).", "BoltzTraP2, band interpolation and search for valleys (5 atoms, 4 bands, 385 irreducible k-points): 3 s on 4 vCPUs (Intel Xeon).", "Together these used 49 vCPU-minutes."]}}